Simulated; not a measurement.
{"formula": "InSe", "space_group": "P6_3/mmc", "property": "dielectric response", "method": {"name": "r²SCAN perturbation theory for the field, and r²SCAN+rVV10 finite displacements for the vibrations, at 0 K", "program": "dft", "known_error": "In our tests against measurements, in r²SCAN, electronic permittivities of main-group and closed-shell compounds were typically 4% too high (65 crystals), and static ones under 20 were 4% off (85, mostly measured at room temperature)."}, "notes": ["In our tests on crystals that have gaps under 1.5 eV and no Pb or Bi, the electronic permittivity was up to 40% off.", "The indices and the reflectance, at normal incidence, hold well below the gap and above the vibrations, and the polarisability is by Clausius and Mossotti's relation. A single permittivity is a mean over directions, and the single index and the reflectance follow from the mean electronic permittivity. The principal indices are listed lowest first, and the birefringence is their spread.", "Tensors have x along a and y in the plane of a and b, and a Born tensor is that of the atom at its site's listed position, with a row for each direction of the field.", "The listed frequencies are harmonic, at Γ and transverse, with each degenerate set given once. Stability away from Γ wasn't calculated."], "caution": "Some of these results are doubtful; see the notes after them.", "values": {"static_permittivity": 9.46, "electronic_permittivity": 7.08, "ionic_permittivity": 2.39, "refractive_index": 2.66, "principal_refractive_indices": [2.6, 2.69, 2.69], "birefringence": 0.09, "reflectance_below_the_gap": 0.206, "electronic_polarisability_Å3_per_formula_unit": 9.45, "static_permittivity_tensor": [[10.5, 0, 0], [0, 10.5, 0], [0, 0, 7.4]], "electronic_permittivity_tensor": [[7.24, 0, 0], [0, 7.24, 0], [0, 0, 6.76]], "born_charges_e": [{"site": "In", "mean": 1.97, "tensor": [[2.39, 0, 0], [0, 2.39, 0], [0, 0, 1.15]]}, {"site": "Se", "mean": -1.97, "tensor": [[-2.39, 0, 0], [0, -2.39, 0], [0, 0, -1.15]]}], "infrared_active_frequencies_cm-1": [176, 191], "permittivity_that_each_adds": [2.17, 0.21], "other_optical_frequencies_cm-1": [17, 34, 37, 41, 107, 114, 173, 173, 177, 201, 228, 228], "highest_polar_longitudinal_frequency_cm-1": 212}, "measured": ["Measured: electronic permittivity 6.7 (β, in the basal plane, 298 K, Lorentz oscillator reflectance fit).", "Measured: highest zone-centre phonon 227 cm⁻¹ (micro-Raman at room temperature).", "Measured: highest zone-centre phonon 226.7 cm⁻¹ (single crystal, Raman).", "Measured on InSe (phase not stated): static permittivity 10.6."], "structure": {"cell": {"a": 4.017, "c": 16.929}, "sites": [["In", "4f", "1/3", "2/3", 0.1677], ["Se", "4f", "1/3", "2/3", 0.5928]], "relaxed_in": "r²SCAN+rVV10", "starting_structure": "a calculated one from the Materials Project"}, "ground_state": {"method": "r²SCAN+rVV10", "program": "dft", "energy_above_hull_meV_per_atom": 0, "magnetic_order": "none"}, "notes_on_the_results": {"notes": ["Of the 2.39 that the ions add to the mean permittivity, 2.17 comes from the vibration at 176 cm⁻¹ (kinetic energy 59% Se and 41% In) and 0.21 from that at 191 cm⁻¹ (59% Se and 41% In). The polar vibrations' mean frequency, weighted by what each adds and taken over inverse squares, is 178 cm⁻¹.", "The lowest optical vibration's kinetic energy is 60% In and 40% Se, and the highest one's 70% In and 30% Se.", "The lowest frequency is too near zero to tell whether the crystal would distort, since for such a vibration a real one under 20 cm⁻¹ can't be told from an imaginary one.", "The structure's symmetry forbids piezoelectricity.", "The remaining notes are on the crystal's structure and ground state.", "At its size, the gap in r²SCAN+rVV10 is typically 20 to 40% too narrow, by our tests, and can be under half the real one."]}, "run_times": {"this_property": ["r²SCAN+rVV10 finite-difference Γ-point phonons with their ground state (8 atoms, 128 k-points): 40 s on 16 vCPUs (AMD EPYC).", "r²SCAN DFPT permittivity and Born charges with their ground state (8 atoms, 128 k-points, 784-point k-mesh for the field's response in a reduced basis): 1.8 min on 16 vCPUs (AMD EPYC).", "Together these used 40 vCPU-minutes."]}}